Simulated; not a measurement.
{"formula": "AuZnGe", "space_group": "F-43m", "property": "Bader charges", "method": {"name": "r²SCAN, with Bader's analysis of the density", "program": "our DFT code", "known_error": "In our tests on over 100 crystals, our DFT code's and VASP's mean charges of an element differed by 0.01 e in the median, and by about 0.3 e at most, in perchlorates, where our DFT code's match a calculation with all the electrons."}, "notes": ["A Bader charge is not an oxidation state: in a salt it's usually smaller, and in an alloy it also counts how the atoms share the space.", "Our own script averages the atoms' charges, and gives any maximum of the density on a bond between two like atoms of a non-metal or metalloid to those atoms.", "Electrons between the atoms, as in an electride, count as an atom's unless the density has a maximum there.", "The values leave out spin–orbit coupling."], "values": {"mean_charges_e": {"Au": -0.91, "Zn": 0.6, "Ge": 0.31}, "mean_basin_volumes_Å3": {"Au": 23.3, "Zn": 14.0, "Ge": 18.8}}, "structure": {"cell": {"a": 6.076}, "sites": [["Au", "4a", 0, 0, 0], ["Zn", "4c", 0.25, 0.25, 0.25], ["Ge", "4d", 0.75, 0.75, 0.75]], "relaxed_in": "r²SCAN", "starting_structure": "a calculated one from the Alexandria database"}, "ground_state": {"method": "r²SCAN", "program": "our DFT code", "energy_above_hull_meV_per_atom": 97, "magnetic_order": "none"}, "run_times": {"this_property": ["Our DFT code, r²SCAN single point with Bader charges (3 atoms, 16×16×16 k-mesh): 12 s on 4 vCPUs (AMD EPYC)."]}}